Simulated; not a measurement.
{"formula": "YNiSb", "space_group": "F-43m", "property": "an insulator's quasiparticle gap, as photoemission measures it", "method": {"name": "G₀W₀, starting from the crystal as relaxed in r²SCAN", "program": "dft", "settings": {"start": "r²SCAN"}, "as_run": ["G₀W₀ from r²SCAN, by the DFT code, on the structure that r²SCAN relaxed in the DFT code, with the screening's full dependence on frequency and without spin–orbit coupling or phonons."], "by_quantity": ["band gap, least direct gap: G₀W₀ from r²SCAN"], "in_general": "One step of many-body perturbation theory corrects a starting functional's band edges for screened exchange and correlation. Excitons, phonons and spin–orbit coupling, which usually lower absorption edges, are left out. Started from r²SCAN it averaged 0.1 eV above 24 simple solids' measured gaps, and started from HSE06 0.3, scattering by 0.2. Those tests extrapolated the basis, where this calculation takes the DFT code's correction for it, and their errors needn't hold where compact d or f levels form a band edge. The DFT code calculates the quasiparticle levels. Our own scripts extrapolate them in k-points, apply the DFT code's correction for the incomplete basis, interpolate the corrections onto the crystal's denser bands, and for heavy atoms may estimate spin–orbit coupling from its effect in r²SCAN."}, "notes": ["G₀W₀ from r²SCAN, by the DFT code, on the structure that r²SCAN relaxed in the DFT code, with the screening's full dependence on frequency and without spin–orbit coupling or phonons."], "caution": "Some of these results are doubtful; see the notes after them.", "values": {"band_gap_by_G₀W₀_from_r²SCAN_in_eV": 0.57, "least_direct_gap_by_G₀W₀_from_r²SCAN_in_eV": 1.42, "excess_of_the_least_direct_gap_over_the_band_gap_by_G₀W₀_from_r²SCAN_in_eV": 0.86}, "structure": {"cell": {"a": 6.33}, "sites": [["Y", "4a", 0, 0, 0], ["Ni", "4c", 0.25, 0.25, 0.25], ["Sb", "4b", 0.5, 0.5, 0.5]], "relaxed_in": "r²SCAN", "starting_structure": "a measured one from the Crystallography Open Database"}, "notes_on_the_results": {"notes": ["Band gap by G₀W₀: 0.57 eV, indirect, from Γ to X. The least direct gap is 1.42 eV, at a point near k = (0.13, 0.04, 0.01). Here k is in the reciprocal axes of the conventional cell.", "In r²SCAN, G₀W₀'s two edge states lie 0.40 eV apart. The quasiparticles' weights Z are 0.77 at the top and 0.71 at the bottom.", "Convergence: 343 k-points, with the screening and the empty bands cut off at 100 eV, give an unconverged 0.95 eV between the final edge states. Extrapolating the mesh, from 128 and 343 points, changes that by 0.00 eV. The DFT code's own correction for the incomplete basis, taken from two further runs on that finer mesh, one without it and one with it and with the program's own choice of bands and screening cutoff, changes those states' separation by −0.38 eV. An edge lies between the mesh's points, where the correction is interpolated. The numerical error is about ±0.25 eV, mostly from the basis. That error's share from the basis isn't measured for this crystal, but is taken as 40% of the correction, and at least 0.25 eV.", "The compact d levels of Ni converge very slowly with the basis in GW, so where they form a band edge, the gap rests on the DFT code's correction for that basis, and may be off by a few tenths of an eV. If the gap lies between d levels of Ni, it is among the least sure in GW, and two starts can differ by over 0.5 eV. Spin–orbit coupling narrows r²SCAN's gap by 0.04 eV, and with its effect on each edge G₀W₀ would give about 0.53 eV."], "on_the_method": {"caveats": ["The compact d levels of Ni converge very slowly with the basis in GW, so where they form a band edge, the gap rests on the DFT code's correction for that basis, and may be off by a few tenths of an eV.", "An edge lies between the mesh's points, where the correction is interpolated. The numerical error is about ±0.25 eV, mostly from the basis. That error's share from the basis isn't measured for this crystal, but is taken as 40% of the correction, and at least 0.25 eV."], "uncertainty_of_the_calculation": {"band gap": "0.25 eV"}}}, "run_times": {"this_calculation": ["G₀W₀@r²SCAN quasiparticle energies with their ground state, 2 runs (3 atoms, 166 bands, 100 eV screening cutoff): 42 s (128 k-points) and 2.6 min (7×7×7 k-mesh) on 4 vCPUs (AMD EPYC).", "G₀W₀@r²SCAN quasiparticle energies without the basis correction, with their ground state (3 atoms, 7×7×7 k-mesh, 166 bands, 100 eV screening cutoff): 56 s on 4 vCPUs (Intel Xeon).", "G₀W₀@r²SCAN quasiparticle energies with the basis correction, with their ground state (3 atoms, 7×7×7 k-mesh, 121 bands, 100 eV screening cutoff): 43 s on 4 vCPUs (Intel Xeon).", "r²SCAN single point with band energies, 2 runs (3 atoms, 7×7×7 k-mesh): 2 s (bands at 3 k-points) and 4 s (bands at 24 k-points) on 4 vCPUs.", "r²SCAN+SOC single point with band energies (3 atoms, 6×6×6 k-mesh, with a search for the band edges over many further k-points): 23 s on 4 vCPUs (Intel Xeon).", "Together these used 22 vCPU-minutes."]}}